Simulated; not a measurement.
{"formula": "Sc3Ni4Ge2Si2", "space_group": "Immm", "property": "plasma frequency and Fermi velocity", "method": {"name": "r²SCAN", "program": "The DFT code and BoltzTraP2 26.3.1", "known_error": "In our tests on 28 metals, its plasma frequencies missed the measured ones by 13% in the median and were mostly too high, most of all in the magnets Fe and FeSn, at 1.7 and 2.6 times the measured."}, "notes": ["BoltzTraP2 interpolated the bands from 1513 irreducible k-points. The sums over the Fermi surface are at 300 K, without spin–orbit coupling. The plasma frequency is Drude's, unscreened. All electrons are taken to have one mean free path λ, which isn't calculated. Correlations that make electrons heavier are left out."], "caution": "The crystal's structure or ground state is in some doubt; see the notes after the results.", "values": {"plasma_frequency_eV": 2.63, "rms_fermi_velocity_1e5_m_per_s": 2.72, "resistivity_times_mean_free_path_1e-16_ohm_m2": 21.8, "lowest_plasma_frequency_eV": 1.93, "highest_plasma_frequency_eV": 3.13, "resistivity_times_mean_free_path_along_best_axis_1e-16_ohm_m2": 17.2, "resistivity_times_mean_free_path_along_worst_axis_1e-16_ohm_m2": 34.4}, "structure": {"cell": {"a": 3.894, "b": 6.508, "c": 12.664}, "sites": [["Sc", "2a", 0, 0, 0], ["Sc", "4j", 0.5, 0, 0.3743], ["Ni", "8l", 0, 0.3045, 0.3282], ["Ge", "4i", 0, 0, 0.2201], ["Si", "4h", 0, 0.1877, 0.5]], "relaxed_in": "r²SCAN", "starting_structure": "a calculated one from the Open Quantum Materials Database"}, "ground_state": {"method": "r²SCAN", "program": "dft", "energy_above_hull_meV_per_atom": 75, "magnetic_order": "none"}, "notes_on_the_results": {"notes": ["The plasma frequency is 3.13 eV along a, 2.68 along c and 1.93 along b, with a root mean square of 2.63. On their own k-mesh, these sums have 0.52 states per eV and atom at the Fermi level.", "The resistivity times λ is 17.2 × 10⁻¹⁶ Ω m² along a, 19.9 along c and 34.4 along b, with a harmonic mean of 21.8.", "The remaining notes are on the crystal's structure and ground state.", "The crystal lies 75 meV per atom above another structure of this formula, one from OQMD in space group Immm too but with its atoms arranged differently."]}, "run_times": {"this_property": ["r²SCAN single point with band energies, 8 runs (11 atoms, 288 k-points): from 8 s (bands at 93 k-points) to 36 s (bands at 756 k-points) on 16 vCPUs, summing to 2.0 min.", "BoltzTraP2, band interpolation and Boltzmann transport, 4 runs (11 atoms, 6 bands): from 3 s (93 irreducible k-points) to 12 s (1,513 irreducible k-points) on 4 vCPUs (Intel Xeon), summing to 22 s.", "Together these used 34 vCPU-minutes."]}}